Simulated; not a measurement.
{"formula": "SrMnNpO5", "space_group": "P-1", "property": "effective masses", "method": {"name": "r²SCAN+U without spin–orbit coupling or phonons, as the bare bands' conductivity masses, averaged over each edge's carriers at 300 K", "program": "The DFT code and BoltzTraP2 26.3.1"}, "notes": ["A carrier's mass is the harmonic mean over directions.", "The distance to the next band is the least at one k-point, among the states within 0.1 eV of the edge.", "A density-of-states mass is that of one band with both spins which would hold as many carriers.", "The moments are held in their order, which a real crystal may have lost at 300 K. Another order, even of nearly the same energy, can halve or double a heavy mass.", "These masses can depend strongly on the U, and with the same U two codes differed by a quarter in one of our tests. Real carriers in such a crystal may hop as small polarons, which are left out.", "In reality an actinide's 5f bands are much changed by spin–orbit coupling and by correlation, which are left out, so the figures for any edge that is made of them are only a rough guide.", "Coordinates of k are in the reciprocal axes of the conventional cell.", "The remaining notes are on the crystal's structure and ground state.", "A partly filled 5f shell has several states in r²SCAN, and a calculation can end in one that is up to 0.1 eV per atom above the lowest, with another gap and another ranking of the magnetic orders. An order of the 5f electrons can distort a crystal far more here than it really does: in our tests it strained a cubic one by 3.5%.", "The ground state's moments on neptunium are the spins alone, without the orbital moments that spin–orbit coupling brings. The real moments on neptunium, and their order, may be quite different, or they may vanish.", "r²SCAN puts the filled 5f levels of neptunium too high and the empty ones too low, so the real gap may be much wider than r²SCAN's, as it was by 1.5 to 2 eV in our tests of three dioxides.", "With spin–orbit coupling a gap in r²SCAN+U is usually too narrow, so it needn't be nearer the real one than the gap without.", "r²SCAN+U can choose the wrong magnetic order, or give one to a crystal that really has none."], "caution": "Some of these results are doubtful; see the notes after them.", "values": {"electron_mass_mₑ": 3.0, "electron_masses_by_direction_mₑ": {"along c": 1.3, "at 17° from the normal to the ac plane": 4.7, "at 7° from the normal to the bc plane": 27}, "electron_density_of_states_mass_mₑ": 2.6, "effective_density_of_conduction_states_at_300_K_per_cm3": 1e+20, "conduction_bottom_at": "Γ", "distance_to_the_next_conduction_band_of_its_spin_eV": 0.06, "distance_to_the_conduction_bottom_of_the_other_spin_eV": 0.39, "hole_mass_mₑ": 3.3, "hole_masses_by_direction_mₑ": {"at 8° from a": 2.1, "at 19° from [011]": 2.7, "at 9° from [01−1]": 18}, "hole_density_of_states_mass_mₑ": 2.8, "effective_density_of_valence_states_at_300_K_per_cm3": 1.2e+20, "valence_top_at": "zone-boundary point k = (0.5, −0.5, 0)", "distance_to_the_next_valence_band_of_its_spin_eV": 0.14, "distance_to_the_valence_top_of_the_other_spin_eV": 1.51}, "structure": {"cell": {"a": 5.705, "b": 6.222, "c": 7.901, "alpha": 106.35, "beta": 98.53, "gamma": 110.34}, "sites": [["Sr", "2i", 0.3493, 0.6788, 0.1925], ["Mn", "2i", 0.3344, 0.6951, 0.7417], ["Np", "1a", 0, 0, 0], ["Np", "1b", 0, 0, 0.5], ["O", "2i", 0.0718, 0.6944, 0.8906], ["O", "2i", 0.1346, 0.9748, 0.2513], ["O", "2i", 0.2715, 0.3454, 0.6192], ["O", "2i", 0.274, 0.8914, 0.5917], ["O", "2i", 0.3758, 0.2416, 0.0367]], "relaxed_in": "r²SCAN+U (U = 1.7 eV on Mn)", "starting_structure": "a calculated one from the Alexandria database"}, "ground_state": {"method": "r²SCAN+U", "program": "dft", "energy_above_hull_meV_per_atom": 57, "magnetic_order": "ferromagnetic"}, "notes_on_the_results": {"notes": ["The gap of these bands, 1.20 eV, is well under HSE06's, 2.19, so their edges may be other states than the real ones, or have other shapes.", "The remaining notes are on the crystal's structure and ground state.", "The crystal's relaxation began in space group C2/c with 16 atoms in the primitive cell, and didn't keep that symmetry.", "The gap depends on the magnetic order: on the k-points of the final runs in r²SCAN+U, an order with opposed spins at +7.2 meV per Mn or Np atom has a gap about 0.4 eV wider than the given order's."], "on_the_method": {"known_error": "We have no test on magnets or on bands as narrow as its electrons' and holes', whose masses depend strongly on the functional and the U, and whose real carriers often hop as small polarons."}}, "run_times": {"this_property": ["r²SCAN+U single point with band energies, 5 runs (16 atoms, 168 k-points, spin-polarised): from 58 s (bands at 122 k-points) to 82 s (bands at 320 k-points) on 16 vCPUs (AMD EPYC), summing to 6.0 min.", "BoltzTraP2, band interpolation and Boltzmann transport (16 atoms, 9 bands, 456 irreducible k-points): 12 s on 4 vCPUs (AMD EPYC).", "Together these used 97 vCPU-minutes."]}}